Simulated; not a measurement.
{"formula": "Ca3Al2N4", "space_group": "C2/c", "property": "point defect", "of": {"defect": "interstitial Al"}, "method": {"name": "HSE06 supercell at one k-point, with the atoms held where r²SCAN left them after a search in PBEsol, and corrected for its size", "program": "VASP 6.6.1, with our DFT code for the band gap and the permittivities, and pydefect 0.10.1 for the correction", "known_error": "This sort of defect wasn't checked systematically, but donors' levels deeper than 0.1 eV were 0.3 eV from measured ones on average, and anion vacancies' 0.5 eV."}, "notes": ["Charges from +3 to −1 were calculated, in a supercell of 72 atoms whose images lie 9.9 Å apart. There, at one mean-value k-point, away from Γ, VASP relaxed twelve defect structures with PBEsol, and then, with r²SCAN, the best at each charge that the defect held. A relaxation stops, often at its first step in the second functional, once it is predicted to gain under 4 meV more in the first or 8 meV in the second, and that gain is counted. One that runs out of steps may have up to 50 meV left. The size correction (after Kumagai and Oba) uses a static permittivity of 15 to 20 by axis.", "Each charge's spin was chosen in PBEsol, at a k-point that splits degenerate levels, so a higher one may be the true one. Only its likeliest places were calculated, so a lower one may have been missed. Only the nearest neighbours are listed, so longer bonds may be left out.", "The remaining notes are on the crystal's structure and ground state.", "The gap in r²SCAN is typically 20 to 30% too narrow, by our tests."], "caution": "Some of these results are doubtful; see the notes after them.", "values": {"host_band_gap_eV": 3.75, "stable_charges": null, "transition_levels": [{"charges": "+3/0", "above_valence_band_eV": null, "below_conduction_band_eV": null}]}, "structure": {"cell": {"a": 10.553, "b": 8.23, "c": 5.495, "beta": 92.14}, "sites": [["Ca", "4e", 0, 0.1014, 0.25], ["Ca", "8f", 0.1157, 0.362, 0.546], ["Al", "8f", 0.2047, 0.1187, 0.912], ["N", "8f", 0.1221, 0.319, 0.0194], ["N", "8f", 0.1632, 0.0734, 0.5817]], "relaxed_in": "r²SCAN", "starting_structure": "a measured one from the Crystallography Open Database"}, "ground_state": {"method": "r²SCAN", "program": "our DFT code", "energy_above_hull_meV_per_atom": 0, "magnetic_order": "none"}, "notes_on_the_results": {"notes": ["VASP then ran HSE06 on four of the defect's structures and on the perfect cell, with the atoms held. Those are the states that were stable in r²SCAN or might become so, and the hybrid hasn't tested any other charge. The valence-band top is the perfect cell's highest level, moved by r²SCAN's step from its k-point to the true top, and the gap of 3.7 eV is HSE06's by our DFT code.", "The study in r²SCAN has these doubts. The closed shell at a charge of +1 came out unstable beside a stable open one, from whose structure it wasn't started. So a lower form or spin of it may have been missed, and its energy and levels aren't settled. A charge of +2 may be stable too, since there is only a bound on its energy. The hybrid ran only on its structures, so a level beside a charge of +1 isn't settled here either.", "As the Fermi level rises through the gap, the defect's charge seems to go from +3 to 0. (+3/0) isn't settled: at a charge of +2, the search for a trapped electron found only one that has at most a quarter of its orbital on any one atom, and whose depth this method can't give. Such a carrier can still be a small polaron that one atom shares with its neighbours. By r²SCAN or r²SCAN+rVV10, with the self-interaction taken out, most that we examined had over two thirds of their orbital on seven atoms. Whatever that state's energy, the charges +3 and +1 cross 3.26 eV above the valence-band top and 0.49 eV below the conduction-band bottom. The charge of 0 may not be stable at all, since the state at a charge of +2 may lie lower. No negative state was found to be stable in the gap (though the crossing (0/−1) lies only 0.01 eV inside the conduction band).", "Counting from the valence-band top, the study from r²SCAN's energies, in the same gap, has (+3/0) unsettled at 3.20 eV; (0/−1) at 3.71 eV. Not all of that study's levels are settled.", "At a charge of +3, it has 4 N at 1.92 Å. At a charge of 0, with one unpaired electron and 63% of the atoms' spin on one Al and two Ca, it has 2 N at 1.88 to 2.02 Å, and 2 Ca atoms have moved 0.7 to 0.8 Å away from it.", "These further numbers aren't settled. By HSE06's own states, at +3, +1, 0 and −1, (+3/0) lies 0.54 eV below the conduction-band bottom.", "HSE06 often makes so wide a gap too narrow, by a few tenths of an eV or, in the widest, by over 2 eV, so levels may lie further from one edge or both than is given, and one just inside the true gap may be missed.", "Another form of this crystal is 5 meV per atom lower, so this one may be unstable to a distortion that this supercell can't hold."]}, "run_times": {"this_property": ["Our DFT code, r²SCAN single point (18 atoms, 48 k-points): 7 s on 4 vCPUs (AMD EPYC).", "Our DFT code, HSE06 single point with band energies (18 atoms, 50 k-points, bands at 2 k-points): 86 s on 16 vCPUs (AMD EPYC).", "Our DFT code, r²SCAN single point with band energies (18 atoms, 90 k-points, bands at 4 k-points): 13 s on 4 vCPUs (AMD EPYC).", "Our DFT code, r²SCAN DFPT Γ-point phonons, permittivity and Born charges with their ground state (18 atoms, 72 k-points, further k-points of its own for the field's response): 33 s on 16 vCPUs (AMD EPYC).", "pydefect, finite-size charge corrections, 21 runs: 2 to 4 s each on 4 vCPUs, summing to 52 s.", "Its runs, timed or not, include those on the perfect crystal, and the semilocal search for the defect's structures."]}}